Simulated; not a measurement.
{"formula": "MnRu6Si5", "space_group": "Cmmm", "property": "magnetic ground state among collinear orders", "method": {"name": "r²SCAN", "program": "dft", "known_error": "On metals of V to Ni other than oxides and halides in our tests, it told rightly whether a magnet has a net moment or is an antiferromagnet in 82 of 96, made strong magnets' net moments 14% too large on average, and gave moments to 13 of 22 that have no magnetic order. Its competing phases and elements may have used any of our builds. Put on one zero, their energies agreed within 0.13 meV per atom in nine of ten, but about one magnetic run in fifty ended in another state."}, "notes": ["The moments are spins alone, and a site's is that within a sphere whose radius is about 0.4 of its atom's shortest bond.", "A label such as Ru1 counts that element's sites, in the structure's order.", "Plain r²SCAN's moments in the antiferromagnetic metals that we tested were about right where the measured ones are large, but 1 to 2 μB too high where those are about 2 μB or less. Plain r²SCAN also gives moments, small or large, to many metals that have no magnetic order."], "caution": "Some of these results are doubtful; see the notes after them.", "values": {"magnetic_order": "antiferromagnetic", "kind_of_order_is_decided_in_this_method": true, "net_moment_μB_per_formula_unit": 0.0, "site_moments_μB": {"Mn": [3.55, -3.55], "Ru1": [0.12, -0.12], "Ru2": [0.06, -0.06]}, "list_of_orders": [{"order": "the ground state's order (spins opposed in none of the Mn–Mn pairs at 4.13 Å, all at 5.85 Å and all at 6.54 Å)", "energy_meV_per_magnetic_atom": -94}, {"order": "spins opposed in none of the Mn–Mn pairs at 4.13 Å, all at 5.85 Å and none at 6.54 Å", "energy_meV_per_magnetic_atom": -62}, {"order": "spins opposed in all of the Mn–Mn pairs at 4.13 Å, all at 5.85 Å and half at 6.54 Å", "energy_meV_per_magnetic_atom": -46}, {"order": "spins opposed in none of the Mn–Mn pairs at 4.13 Å, none at 5.85 Å and all at 6.54 Å", "energy_meV_per_magnetic_atom": -2.0}, {"order": "parallel spins", "energy_meV_per_magnetic_atom": 0}]}, "structure": {"cell": {"a": 4.127, "b": 12.423, "c": 5.845}, "sites": [["Mn", "2a", 0, 0, 0], ["Ru", "4l", 0, 0.5, 0.2602], ["Ru", "8n", 0, 0.17, 0.2533], ["Si", "2d", 0, 0, 0.5], ["Si", "4i", 0, 0.3377, 0], ["Si", "4j", 0, 0.3323, 0.5]], "relaxed_in": "r²SCAN", "starting_structure": "a calculated one from the Alexandria database"}, "ground_state": {"method": "r²SCAN", "program": "dft", "energy_above_hull_meV_per_atom": 5}, "notes_on_the_results": {"notes": ["By their coarse meshes of k-points, the list's energies can be several meV off.", "Spins are parallel out to 4.13 Å, and opposed in all of the Mn–Mn pairs at 5.84 Å and in all at 6.55 Å.", "This is the lowest state found from six collinear starts. The list's distances and energies, per Mn, are from rougher runs with fewer k-points, on the structure relaxed from parallel spins. With the two compared states relaxed and with the full k-points, this state lies 90 meV per Mn below parallel spins. The list leaves out further states, from +10.0 up."]}}